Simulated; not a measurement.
{"formula": "C5H12GaN", "space_group": "P2_1/c", "property": "refractive index and optical absorption", "method": {"name": "r²SCAN+rVV10 by independent particles, moved to HSE06's gap, without excitons, local fields, phonons or spin–orbit coupling", "program": "dft", "known_error": "In our tests on three crystals of molecules or rare-gas atoms the refractive index was 6 to 9% too high, partly because their relaxed cells are denser than the measured ones."}, "notes": ["The onsets rest on HSE06's gap, which is too narrow in such crystals, and leave out excitons, which lower a real edge and so take back much of that error, or reverse it. In our two tests, that gap lay 0.3 and 0.4 eV above the measured edge of absorption.", "The remaining notes are on the crystal's structure and ground state.", "In a crystal of molecules, the gap in r²SCAN+rVV10 was typically 35 to 45% narrower than by G₀W₀ in our tests."], "structure": {"cell": {"a": 8.64, "b": 5.932, "c": 12.717, "beta": 93.25}, "sites": [["N", "4e", 0.1028, 0.0243, 0.4192], ["H", "4e", 0.061, 0.6997, 0.3581], ["H", "4e", 0.0927, 0.5919, 0.7622], ["H", "4e", 0.1561, 0.2053, 0.8196], ["H", "4e", 0.1574, 0.6606, 0.5746], ["H", "4e", 0.1701, 0.1434, 0.9559], ["H", "4e", 0.2144, 0.0985, 0.6372], ["H", "4e", 0.3183, 0.6551, 0.2813], ["H", "4e", 0.339, 0.7114, 0.4175], ["H", "4e", 0.3714, 0.0538, 0.2401], ["H", "4e", 0.407, 0.1257, 0.4787], ["H", "4e", 0.431, 0.1682, 0.8814], ["H", "4e", 0.4765, 0.0513, 0.6754], ["Ga", "4e", 0.1246, 0.5817, 0.0691], ["C", "4e", 0.1318, 0.6532, 0.8409], ["C", "4e", 0.1946, 0.2283, 0.3975], ["C", "4e", 0.3024, 0.7152, 0.8408], ["C", "4e", 0.3675, 0.178, 0.3989], ["C", "4e", 0.4004, -0.0078, 0.3203]], "relaxed_in": "r²SCAN+rVV10", "starting_structure": "a measured one from the Crystallography Open Database"}, "values": {"refractive_index_at_long_wavelengths": 1.63, "electronic_permittivity": 2.67, "refractive_index_at_589_nm": 1.65, "refractive_index_at_589_nm_by_polarisation": {"at 8° from a": 1.64, "along b": 1.66, "nearly perpendicular to the ab plane": 1.66}, "birefringence_at_long_wavelengths": 0.016, "birefringence_at_589_nm": 0.018, "abbe_number": 50, "onset_of_direct_absorption_at_1_per_μm_eV": 6.33, "onset_above_band_gap_eV": 0.3, "onset_of_direct_absorption_at_10_per_μm_eV": 6.83, "direct_absorption_at_589_nm_per_μm": 0, "efficiency_of_an_ideal_solar_cell_0.5_μm_thick_by_direct_absorption_percent": 0.0}, "ground_state": {"method": "r²SCAN+rVV10", "program": "dft", "energy_above_hull_meV_per_atom": 144, "magnetic_order": "none"}, "notes_on_the_results": {"notes": ["Every transition is moved up by 0.94 eV, which makes the least direct gap 6.02 eV, as in HSE06. That is also its band gap.", "The transition across r²SCAN+rVV10's least direct gap, at Γ, is weak: its Kane energy 2|p|²/m is 0.36 eV, as a mean over polarisations. The first transition at that point whose mean Kane energy is 1 eV or more lies 1.02 eV higher.", "Direct absorption that is under 1 per μm, but can still matter in a thick piece, begins at the least direct gap of 6.02 eV.", "Some polarisation reaches 1 per μm at 6.05 eV, and at 6.44 eV all of them do, a spread of 0.39 eV. The first polarisation lies at 38° from c and the last along b, 90° apart. In between, the strongest absorption falls back to 1.3 per μm, at 6.28 eV.", "Up to 13 eV, the mean ε₂, smoothed by 0.1 eV, has peaks of 2.0 at 8.3 eV and 2.8 at 9.7 eV.", "The remaining notes are on the crystal's structure and ground state.", "Its volume ends 6% smaller than in the measured structure from which it began. The calculation leaves out thermal and zero-point expansion."]}, "run_times": {"this_property": ["HSE06 single point with band energies (76 atoms, 12 k-points, bands at 6 k-points): 45 s on 32 vCPUs (Intel Xeon).", "r²SCAN+rVV10 single point with independent-particle optics (76 atoms, 32 k-points, 16-point k-mesh for the optics, 268 bands, k·p interpolation between the k-points): 52 s on 16 vCPUs (AMD EPYC).", "r²SCAN+rVV10 single point with independent-particle optics (76 atoms, 32 k-points, 1 k-point for the optics, 117 empty bands): 22 s on 16 vCPUs (AMD EPYC).", "Together these used 44 vCPU-minutes."]}}